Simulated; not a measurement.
{"property": "adsorption energy", "adsorbate": "iPrOH", "adsorbate_name": "isopropanol", "adsorbate_formula": "C3H8O", "surface": "bare monoclinic HfO₂(001)", "series": ["Adsorption of water and the alcohols, ROH, on bare monoclinic HfO₂(001), changing the group R", "Adsorption of iPrOH on monoclinic HfO₂(001), changing how the surface is ended"], "definition": "The energy of the slab with one adsorbate, less those of the relaxed clean slab and the free adsorbate, so that a negative one means binding. It has no zero-point, thermal or spin–orbit term.", "method": "Plane-wave PAW DFT, with a dipole correction and Gaussian smearing of 0.01 eV, extrapolated to none. r²SCAN+rVV10 relaxed the slabs at a cutoff of 570 eV with the Γ point. rev-vdW-DF2, RPBE-D3, HSE06-D3 and ωB97M-V are self-consistent single points on those structures, at 510 eV (570 for ωB97M-V). D3 is the dftd3 library's, with zero damping for RPBE and Becke–Johnson damping for HSE06. The free adsorbate is in a box, at Γ, relaxed from a conformer that the learned potential OrbMol chose. The DFT code's cutoffs are the middle of a smooth edge, and its single points have its search for lower electronic states. The slab's runs have no spin, and that with the adsorbate was tested for a magnetic state.", "slab": "The slab was cut from the bulk crystal, with 4 trilayers, of which the lowest is held. Its back is bare and relaxed. Its cell has 64 O and 32 Hf, and one adsorbate on one side, which is 0.95 per nm².", "search": "The learned potential PET-MAD with D3 and another learned potential proposed poses from 240 starts and 48 further moves. DFT took a few steps in 13 trials, and went on to relax 4. The search was for the whole molecule, and didn't look for its reactions, whose products may lie much lower. Starts were put in contact, so a barrier may lie between the gas and a structure here.", "known_errors": "Against 25 measured energies of small molecules on bare MgO, TiO₂ and ZnO, r²SCAN+rVV10 passed our check. It missed them by 0.12 eV on average (20% of their mean), always binding too strongly, and changes between like cases by 0.08 eV (23%). The other methods' errors in the energies were 9% in rev-vdW-DF2, 17% in RPBE-D3, 24% in HSE06-D3 and 19% in ωB97M-V. In 76 adsorptions of molecules on silicon and, less often, its oxide and nitride, mostly weak ones, the mean differences from our values corrected to CCSD(T) were 8% (0.05 eV) for r²SCAN+rVV10, 10% for rev-vdW-DF2, 12% for ωB97M-V, 15% for RPBE-D3 and 17% for HSE06-D3. In 70 random cases, two searches that were at least as thorough as this one differed by over 0.05 eV in five (by up to 1.2 eV, or about 50%), and in a sixth only one of them found a minimum with the molecule whole. So a lower structure is missed in a few per cent or more. In 25 cases, 1.3 to 2 times the area moved the energy by 0.02 eV on average (1%), and 0.19 at most. In 27 cases on nine crystalline faces, a slab half as thick again moved it by 0.01 eV on average (1%) and 0.08 at most, but on rutile TiO₂(110) the thickness moved it by up to 0.3 eV (12%).", "notes": ["The energies here count from a higher, metastable form."], "adsorption_energy_eV": {"r²SCAN+rVV10": -2.39, "rev-vdW-DF2": -2.03, "RPBE-D3": -1.8, "HSE06-D3": -2.4, "ωB97M-V": -2.33}, "agreement": "The 5 functionals agree on the sign. They span 0.60 eV, or 25% of r²SCAN+rVV10's value.", "lower_product_from_another_start": {"about": "So in r²SCAN+rVV10 the whole adsorbate is at best metastable. The barrier to this wasn't calculated and may be high, and other products may lie lower.", "binding": "It is split into C3H7O (bonded to the surface's Hf) and H (bonded to the surface's O). Within the adsorbate 1 O–H bond opened. Within the slab 1 Hf–O bond opened and 1 Hf–O bond formed.", "energy_from_the_same_zero_eV": {"r²SCAN+rVV10": -2.99, "rev-vdW-DF2": -2.62, "RPBE-D3": -2.43, "HSE06-D3": -3.06, "ωB97M-V": -3.02}}, "in_r²SCAN+rVV10": {"geometry": {"about": "A bond here is a distance within 0.4 Å of the sum of two covalent radii, or 0.3 Å with H.", "binding": "Its O is bonded to 1 Hf of the surface. It donates 1 hydrogen bond. Within the slab 1 Hf–O bond opened and 1 Hf–O bond formed.", "bonds_to_the_surface": {"adsorbate O (which had bonds to 1 C and 1 H) to surface Hf (which had bonds to 5 O)": {"ang": [2.17], "bond_index_ICOBI": [0.46]}}, "hydrogen_bonds_ang": [{"adsorbate O–H···O": 1.58}], "height_of_its_lowest_O_over_the_outermost_O_ang": 0.66, "its_most_changed_bonds_free_and_adsorbed_ang": {"O–H": [[0.961, 1.033]], "C–O": [[1.432, 1.475]]}, "angles_free_and_adsorbed_deg": {"at its bonded O": [[108.0], [111.6]]}, "largest_move_in_the_slab_but_for_H_ang": {"O": 1.84}, "shortest_distance_to_its_periodic_images_ang": 6.17}, "parts_of_the_energy_eV": {"straining_the_slab": 0.54, "straining_the_adsorbate": 0.19, "between_its_periodic_images_without_the_slab": 0.0, "joining_the_two_in_those_shapes": -3.12}, "rVV10's_term_within_the_whole_eV": -0.38, "bader_charges_e": {"net_on_the_adsorbate's_atoms": 0.02, "at_its_closest_bonds_before_and_after": {"adsorbate O (which had bonds to 1 C and 1 H)": [-1.11, -1.24], "surface Hf (which had bonds to 5 O)": [2.65, 2.64]}}, "dipole_of_the_free_adsorbate_debye": 1.6, "shift_of_the_vacuum_level_on_adsorption_eV": -0.77, "structure": {"about": "In Å, from the slab's nearest atom, with z along the outward normal.", "cell_ang": [[10.179, 0.0, 0.0], [0.0, 10.368, 0.0], [0.0, 0.0, 31.0]], "adsorbate": ["C 2.26 3.86 1.93", "C 1.52 2.54 1.94", "C 2.36 1.38 2.43", "O 1.12 2.28 0.54", "H 3.15 3.79 1.30", "H 1.61 4.68 1.61", "H 2.58 4.11 2.94", "H 0.59 2.61 2.51", "H 1.82 0.43 2.33", "H 3.30 1.33 1.87", "H 2.60 1.52 3.48", "H 0.78 1.31 0.42"], "nearest_atoms_of_the_slab": ["O 0.00 0.00 0.00", "Hf 0.83 3.89 -0.89", "O 4.50 2.41 -0.07", "O -0.31 5.10 0.05", "Hf -1.30 1.15 -1.21", "O 4.96 5.20 0.00", "O 0.30 2.26 -2.05", "O 2.44 -0.07 -1.54", "Hf 1.13 -1.40 -0.93", "O 2.30 4.98 -1.55", "O 5.15 -0.53 -0.06", "Hf 4.26 0.87 -1.23", "Hf 5.95 3.60 -0.84", "Hf 3.77 6.31 -1.10", "O -2.47 2.48 -0.40", "O 0.11 -0.47 -2.62", "O 2.56 7.68 -0.27"]}}, "orbital_levels_from_the_vacuum_eV": {"about": "A thin slab's edges differ from a thick crystal's, and may be those of either face. An empty level within 1.2 eV of the vacuum is left out.", "r²SCAN+rVV10": {"clean_slab_over_the_whole_zone": {"highest_filled": -7.39, "lowest_empty": -3.16}, "free_adsorbate": {"highest_filled": -6.49}, "with_the_adsorbate_on_the_mesh": {"highest_filled": -6.63, "lowest_empty": -2.38, "shares_of_those_on_the_adsorbate": [0.0, 0.0]}}, "HSE06": {"clean_slab_over_the_whole_zone": {"highest_filled": -8.09, "lowest_empty": -2.76}, "free_adsorbate": {"highest_filled": -7.42}, "with_the_adsorbate_on_the_mesh": {"highest_filled": -7.37, "lowest_empty": -2.01, "shares_of_those_on_the_adsorbate": [0.0, 0.0]}}}, "runs_below": "They are those on the slab with its adsorbate, and any that ran out of memory. The references' had like inputs, and are left out with their warnings. The first steps were stopped after six on purpose, which the DFT code can call a failure.", "run_times": ["relaxations with a learned potential, and not DFT (108 atoms): 35 s on one shared H100.", "search for poses with the learned potential PET-MAD-S 1.6.0 and D3 (108 atoms): 1,568 s on 16 vCPUs (AMD EPYC).", "r²SCAN+rVV10 first steps from several poses in the DFT code, 4 runs (108 atoms): 272 to 411 s each on 8 vCPUs (AMD EPYC, Intel Xeon).", "r²SCAN+rVV10 relaxation, 4 runs (108 atoms): 126 to 356 s each on 8 vCPUs (AMD EPYC, Intel Xeon).", "r²SCAN+rVV10 single point, 2 runs (108 atoms): 355 to 679 s each on 8 vCPUs (Intel Xeon).", "rev-vdW-DF2 and RPBE single points, 2 runs (108 atoms): 48 to 58 s each on 8 vCPUs (AMD EPYC).", "HSE06 single point, 2 runs (108 atoms): 744 to 819 s each on 8 vCPUs (Intel Xeon).", "run in the DFT code that needed more memory, 2 runs: 1,075 to 1,112 s each on 8 vCPUs (AMD EPYC, Intel Xeon).", "ωB97M-V single point, 2 runs (108 atoms): 938 to 1,473 s each on 16 vCPUs (AMD EPYC)."]}